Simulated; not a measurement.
{"formula": "C7H6N2S3", "space_group": "P2_1/c", "property": "orbital make-up of the electronic states", "method": {"name": "r²SCAN+rVV10, with Löwdin's projections of the states", "program": "our DFT code", "known_error": "In our tests on 61 crystals, our DFT code and VASP agreed within 0.05 eV on a centre and 1 point on a share nine times in ten, but another choice of orbitals often changes a share by 10 to 60% of itself, and typically moves a centre by 0.1 eV, or by 0.3 for an early metal's d and 0.7 for a metal's p."}, "notes": ["Our DFT code projects the states on free atoms' orbitals, made orthogonal by Löwdin's method, and our own script averages over energy, so counts and shares are approximate.", "A shell's centre is the mean energy of the middle 80% of its filled states, over all its element's atoms, and its marks are the means around their 10% and 90% points. Its count includes its share of the bonds, so a formally empty shell has one too.", "Energies are from the valence-band top, and states are counted down to −12 eV. A shell may have gaps between its marks, so its centre is a mean and needn't be a level. Weight in a distant band can pull a mark far out, and the centre too.", "The shares of the highest filled and the lowest empty state are means over any states that are degenerate with them. Those within 0.3 eV can differ, since a flatter band nearby can outweigh that state.", "The rest of the states lies in shells that aren't named, such as most elements' outer s, or in no orbital, as between the atoms."], "caution": "Some of these results are doubtful; see the notes after them.", "values": {"filled_shells": {"C 2p": {"electrons_per_atom": 2.6, "centre_eV": -6.07, "lower_mark_eV": -10.5, "upper_mark_eV": -1.9}, "H 1s": {"electrons_per_atom": 0.5, "centre_eV": -7.6, "lower_mark_eV": -10.7, "upper_mark_eV": -4.8}, "N 2p": {"electrons_per_atom": 4.1, "centre_eV": -6.09, "lower_mark_eV": -9.9, "upper_mark_eV": -1.2}, "S 3p": {"electrons_per_atom": 3.9, "centre_eV": -3.95, "lower_mark_eV": -8.2, "upper_mark_eV": -1.2}}, "shares_within_0.3_eV_of_the_valence_band_top_percent": {"C 2p": 43, "N 2p": 34, "S 3p": 19, "H 1s": 1, "the rest": 4}, "shares_within_0.3_eV_of_the_conduction_band_bottom_percent": {"S 3p": 46, "C 2p": 44, "N 2p": 1, "H 1s": 1, "the rest": 8}, "shares_of_the_highest_filled_state_percent": {"C 2p": 40, "N 2p": 36, "S 3p": 21, "the rest": 3}, "shares_of_the_lowest_empty_state_percent": {"S 3p": 48, "C 2p": 43, "H 1s": 1, "the rest": 8}}, "structure": {"cell": {"a": 5.69, "b": 7.405, "c": 20.219, "beta": 101.95}, "sites": [["C", "4e", 0.0641, 0.1009, 0.378], ["C", "4e", 0.0685, 0.0707, 0.3103], ["C", "4e", 0.1276, 0.6187, 0.2401], ["C", "4e", 0.1418, 0.6821, 0.1046], ["C", "4e", 0.3307, 0.6968, 0.2228], ["C", "4e", 0.3375, 0.7281, 0.1552], ["C", "4e", 0.4386, 0.658, 0.354], ["H", "4e", -0.015, 0.7392, 0.0068], ["H", "4e", 0.2237, 0.0058, 0.2974], ["H", "4e", 0.2177, 0.0095, 0.4719], ["H", "4e", 0.2787, 0.7127, 0.5278], ["H", "4e", 0.3875, -0.014, 0.4148], ["H", "4e", 0.4941, 0.7114, 0.6415], ["N", "4e", 0.1454, 0.7059, 0.0369], ["N", "4e", 0.2587, 0.062, 0.4291], ["S", "4e", 0.1503, 0.5773, 0.326], ["S", "4e", 0.4246, 0.156, 0.065], ["S", "4e", 0.4322, 0.2411, 0.2098]], "relaxed_in": "r²SCAN+rVV10", "starting_structure": "a measured one from the Crystallography Open Database"}, "ground_state": {"method": "r²SCAN+rVV10", "program": "our DFT code", "energy_above_hull_meV_per_atom": 179, "magnetic_order": "none"}, "notes_on_the_results": {"notes": ["What a shell has below the lowest energy that is counted, as in the 2s bands of N, O and F, is left out, so its count can be short. That limit may run through a band here, so the marks and centres of C 2p and H 1s may depend on it.", "The remaining notes are on the crystal's structure and ground state.", "In our tests on crystals of molecules, so narrow a gap in r²SCAN+rVV10 was typically 25 to 40% narrower than HSE06's, which may itself be too narrow."]}, "run_times": {"this_property": ["Our DFT code, r²SCAN+rVV10 single point with density of states (72 atoms, 60 k-points, 240-point k-mesh for the density of states): 2.7 min on 16 vCPUs (Intel Xeon)."]}}